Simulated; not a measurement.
{"pair": "B–Re", "atomic_numbers": [5, 75], "series": ["Short-range repulsion between B and another atom", "Short-range repulsion between Re and another atom"], "about": "The energy of two neutral atoms as they're pushed together, over that of the separate atoms in the same method. It sets how an ion scatters and slows in plasma etching, sputtering and implantation. Each value is that of the lowest electronic state found with the nuclei at rest. A real collision can be too fast to stay in that state, and can eject electrons, and in a solid the neighbours change the last few eV.", "method": "All-electron calculations in PySCF, spin-unrestricted, with scalar relativity (spin-free X2C), Gaussian nuclei, density fitting and no spin–orbit coupling. The basis is Dyall's uncontracted all-electron triple-zeta one, to which we added even-tempered diffuse functions, and d and f functions in its gaps. It has no counterpoise correction. Of the functionals, r²SCAN is the main one, and only ωB97M-V has a term for dispersion.", "search": "At each distance r²SCAN searched the spins and the numbers of filled σ, π, δ and φ orbitals, in the like double-zeta basis, with real orbitals and the symmetry C2v. It moved one electron at a time, tried the neighbouring distances' configurations and orbitals, and tried opposite spins on the two atoms. The other methods ranked up to twelve of its configurations within 2 eV of its lowest, in that basis. Its own lowest few and each of theirs were then run in the triple-zeta basis, where each method gives its lowest. They all start from r²SCAN's orbitals, so they can miss a state that it puts higher or lacks, as where Hartree–Fock would part the two spins further, or slide into another of the same symmetry. No solution's stability was tested, so one may be a saddle point, and too high. For each free atom, up to eight within 2 eV were run in every method. A d-block atom was also run from every high-spin filling of its s and d orbitals, and of their hybrids. Under about 100 eV, Hartree–Fock then made a like search of its own for the pair, and gives the lower of its two results. MP2 and CCSD(T) weren't run on that search's states.", "correlated_methods": "CCSD(T) is unrestricted MP2 in the triple-zeta basis, plus the difference between CCSD(T) and MP2 in the double-zeta one, without its highest empty orbitals. For the pair it's the lowest over the configurations that are lowest in r²SCAN, ωB97M-V or MP2. A run with an amplitude over 0.6 has broken down, and isn't counted, for the pair or for an atom. CCSD(T) also needs the same Hartree–Fock determinant in both bases. So under 100 eV it isn't given where a jump in the difference between their MP2 correlation energies suggests otherwise, as at about 0.2% of points. MP2 and CCSD(T) correlate the outer 32 of the 80 electrons, and are given only at distances where a gap still lies between those and the rest. In MP2 tests of four heavy pairs that freeze shallow shells, that raised the repulsion by up to 4% at 20 to 110 eV, and by up to 16% at a few eV.", "formulas": "ZBL, Kr–C and Molière aren't calculations of this pair. They're the general screened Coulomb formulas that simulators of sputtering and implantation use, with the last two on Firsov's screening length, as in SDTrimSP's manual (Mutzke et al., report IPP 2019-02).", "numerical_checks": "A sample of 89 pairs was searched again, about twice as widely. Atoms with open d shells are the hardest to search, and there is one such atom in 39 of those pairs, and two in 14. Of the sample's 1845 distances, the second search was over 0.05 eV lower at 5 (at worst by 0.08 eV, for Mg–La at 2.2 Å, or 4% of its energy of 2.11 eV), and the first at 4 (at worst by 0.12 eV, for Br–Zr at 2 Å, or 7.1% of its energy of -1.67 eV). At 24 test geometries of 12 pairs, a much finer grid, exact integrals on the same density, and dropping fewer nearly dependent functions each moved r²SCAN's repulsion by at most 0.004 eV, and at most 0.7%.", "lab_check": "This sort of pair hasn't been checked against measurements, which we have only for pairs of noble gases. Pairs of noble gases missed our check against 26 curves of 14 pairs, which were fitted to the scattering of fast beams between 1954 and 1974, and mostly come from one review (Leonas, Sov. Phys. Usp. 15, 266 (1973)). At the middles of those curves, from 0.4 to 78 eV, r²SCAN's closest approach is off by a mean 5.4% (the mark was 5%, the signed mean is +3.7% and the worst 13%), CCSD(T)'s by 5.4% and the ZBL formula's by 9.7%. In its changes between pairs, of a mean 0.61 Å, r²SCAN is off by 21% (the mark was a third), with the right sign in 219 of the 222 over 0.1 Å.", "doubts": ["All the methods lack spin–orbit coupling, which is strong in Re. In rough tests of six pairs with W, Pt, Pb or Bi (smeared r²SCAN without spin, in the double-zeta basis), it raised the repulsion by 8 to 48% at 2 to 5 eV, and moved it by up to 5% near 35 eV, and by at most 0.6% over 200 eV. So the last few eV are probably too low, and the free atom's spin needn't be the real one's."], "free_atoms_in_r²SCAN": {"B": {"spin": 1, "highest_filled_level_eV": -4.58}, "Re": {"spin": 5, "highest_filled_level_eV": -4.91}}, "energies_eV": [{"distance_Å": 0.2, "r²SCAN": 5997.0, "LDA": 5992.7, "PBE0": 5996.2, "ωB97M-V": 5997.1, "Hartree–Fock": 5996.1, "MP2": 5995.1, "CCSD(T)": 5995.7, "ZBL": 6852.4, "Kr–C": 6401.9, "Molière": 6233.1}, {"distance_Å": 0.25, "r²SCAN": 3650.9, "LDA": 3646.6, "PBE0": 3650.6, "ωB97M-V": 3651.8, "Hartree–Fock": 3651.8, "MP2": 3650.5, "CCSD(T)": 3651.1, "ZBL": 4242.6, "Kr–C": 3963.1, "Molière": 3952.4}, {"distance_Å": 0.3, "r²SCAN": 2383.5, "LDA": 2379.0, "PBE0": 2383.8, "ωB97M-V": 2385.1, "Hartree–Fock": 2387.1, "MP2": 2384.2, "CCSD(T)": 2385.3, "ZBL": 2779.1, "Kr–C": 2596.7, "Molière": 2677.3}, {"distance_Å": 0.35, "r²SCAN": 1616.8, "LDA": 1612.2, "PBE0": 1617.2, "ωB97M-V": 1618.4, "Hartree–Fock": 1622.0, "MP2": 1617.1, "CCSD(T)": 1618.6, "ZBL": 1898.0, "Kr–C": 1771.5, "Molière": 1898.2}, {"distance_Å": 0.4, "r²SCAN": 1123.6, "LDA": 1119.3, "PBE0": 1124.1, "ωB97M-V": 1125.0, "Hartree–Fock": 1129.1, "MP2": 1123.2, "CCSD(T)": 1125.0, "ZBL": 1339.3, "Kr–C": 1246.2, "Molière": 1390.0}, {"distance_Å": 0.45, "r²SCAN": 799.5, "LDA": 795.4, "PBE0": 800.0, "ωB97M-V": 800.7, "Hartree–Fock": 804.8, "MP2": 798.7, "CCSD(T)": 800.6, "ZBL": 970.3, "Kr–C": 898.6, "Molière": 1041.9}, {"distance_Å": 0.5, "r²SCAN": 582.2, "LDA": 578.3, "PBE0": 582.7, "ωB97M-V": 583.3, "Hartree–Fock": 587.4, "MP2": 581.4, "CCSD(T)": 583.3, "ZBL": 718.3, "Kr–C": 661.2, "Molière": 794.5}, {"distance_Å": 0.6, "r²SCAN": 325.7, "LDA": 322.0, "PBE0": 326.0, "ωB97M-V": 326.6, "Hartree–Fock": 330.9, "MP2": 325.3, "CCSD(T)": 326.9, "ZBL": 414.4, "Kr–C": 376.2, "Molière": 479.2}, {"distance_Å": 0.7, "r²SCAN": 188.9, "LDA": 185.3, "PBE0": 189.0, "ωB97M-V": 189.5, "Hartree–Fock": 193.7, "MP2": 188.7, "CCSD(T)": 190.1, "ZBL": 251.8, "Kr–C": 225.3, "Molière": 298.9}, {"distance_Å": 0.8, "r²SCAN": 111.1, "LDA": 107.8, "PBE0": 111.1, "ωB97M-V": 111.5, "Hartree–Fock": 115.2, "MP2": 110.9, "CCSD(T)": 112.1, "ZBL": 159.0, "Kr–C": 140.3, "Molière": 190.7}, {"distance_Å": 0.9, "r²SCAN": 65.99, "LDA": 63.49, "PBE0": 66.19, "ωB97M-V": 66.63, "Hartree–Fock": 69.99, "MP2": 66.36, "CCSD(T)": 67.33, "ZBL": 103.4, "Kr–C": 89.98, "Molière": 123.7}, {"distance_Å": 1.0, "r²SCAN": 39.06, "LDA": 36.98, "PBE0": 39.32, "ωB97M-V": 39.74, "Hartree–Fock": 42.23, "MP2": 39.44, "CCSD(T)": 40.39, "ZBL": 68.93, "Kr–C": 59.03, "Molière": 81.22}, {"distance_Å": 1.1, "r²SCAN": 22.26, "LDA": 20.41, "PBE0": 22.43, "ωB97M-V": 22.76, "Hartree–Fock": 25.86, "MP2": 22.6, "CCSD(T)": 23.47, "ZBL": 46.88, "Kr–C": 39.41, "Molière": 53.9}, {"distance_Å": 1.2, "r²SCAN": 11.67, "LDA": 9.932, "PBE0": 11.83, "ωB97M-V": 12.15, "Hartree–Fock": 15.59, "MP2": 11.83, "CCSD(T)": 12.75, "ZBL": 32.45, "Kr–C": 26.66, "Molière": 36.06}, {"distance_Å": 1.3, "r²SCAN": 5.085, "LDA": 3.496, "PBE0": 5.295, "ωB97M-V": 5.665, "Hartree–Fock": 9.071, "MP2": 5.213, "CCSD(T)": 6.148, "ZBL": 22.82, "Kr–C": 18.23, "Molière": 24.3}, {"distance_Å": 1.4, "r²SCAN": 0.991, "LDA": -0.418, "PBE0": 1.287, "ωB97M-V": 1.751, "Hartree–Fock": 5.06, "MP2": 1.137, "CCSD(T)": 2.086, "ZBL": 16.28, "Kr–C": 12.58, "Molière": 16.47}, {"distance_Å": 1.5, "r²SCAN": -1.493, "LDA": -2.718, "PBE0": -1.112, "ωB97M-V": -0.511, "Hartree–Fock": 2.609, "MP2": -1.227, "CCSD(T)": -0.349, "ZBL": 11.77, "Kr–C": 8.734, "Molière": 11.22}, {"distance_Å": 1.6, "r²SCAN": -2.905, "LDA": -3.972, "PBE0": -2.46, "ωB97M-V": -1.713, "Hartree–Fock": 1.017, "MP2": -2.277, "CCSD(T)": -1.704, "ZBL": 8.614, "Kr–C": 6.1, "Molière": 7.681}], "closest_approach": {"about": "The turning point of a head-on collision with that energy in the centre-of-mass frame, by interpolating each method's energies.", "values": [{"energy_eV": 1, "distance_Å": {"r²SCAN": 1.4, "LDA": 1.357, "PBE0": 1.41, "ωB97M-V": 1.427, "MP2": 1.404, "CCSD(T)": 1.438, "ZBL": 2.398, "Kr–C": 2.122, "Molière": 2.153}, "formulas'_errors_in_%_of_r²SCAN's_distance": {"ZBL": 71.3, "Kr–C": 51.6, "Molière": 53.8}, "of_the_methods_but_Hartree–Fock": {"spread_in_%_of_r²SCAN's_distance": 5.8, "against_ZBL": "all stop the atoms closer together"}}, {"energy_eV": 3, "distance_Å": {"r²SCAN": 1.345, "LDA": 1.31, "PBE0": 1.351, "ωB97M-V": 1.362, "Hartree–Fock": 1.481, "MP2": 1.348, "CCSD(T)": 1.373, "ZBL": 1.967, "Kr–C": 1.802, "Molière": 1.852}, "formulas'_errors_in_%_of_r²SCAN's_distance": {"ZBL": 46.3, "Kr–C": 34.0, "Molière": 37.7}, "of_the_methods_but_Hartree–Fock": {"spread_in_%_of_r²SCAN's_distance": 4.6, "against_ZBL": "all stop the atoms closer together"}}, {"energy_eV": 10, "distance_Å": {"r²SCAN": 1.221, "LDA": 1.199, "PBE0": 1.223, "ωB97M-V": 1.228, "Hartree–Fock": 1.282, "MP2": 1.223, "CCSD(T)": 1.236, "ZBL": 1.552, "Kr–C": 1.463, "Molière": 1.53}, "formulas'_errors_in_%_of_r²SCAN's_distance": {"ZBL": 27.1, "Kr–C": 19.8, "Molière": 25.3}, "of_the_methods_but_Hartree–Fock": {"spread_in_%_of_r²SCAN's_distance": 3.0, "against_ZBL": "all stop the atoms closer together"}}, {"energy_eV": 30, "distance_Å": {"r²SCAN": 1.048, "LDA": 1.037, "PBE0": 1.049, "ωB97M-V": 1.052, "Hartree–Fock": 1.07, "MP2": 1.05, "CCSD(T)": 1.056, "ZBL": 1.222, "Kr–C": 1.169, "Molière": 1.246}, "formulas'_errors_in_%_of_r²SCAN's_distance": {"ZBL": 16.6, "Kr–C": 11.6, "Molière": 18.9}, "of_the_methods_but_Hartree–Fock": {"spread_in_%_of_r²SCAN's_distance": 1.8, "against_ZBL": "all stop the atoms closer together"}}, {"energy_eV": 100, "distance_Å": {"r²SCAN": 0.82, "LDA": 0.814, "PBE0": 0.82, "ωB97M-V": 0.821, "Hartree–Fock": 0.828, "MP2": 0.82, "CCSD(T)": 0.822, "ZBL": 0.908, "Kr–C": 0.876, "Molière": 0.95}, "formulas'_errors_in_%_of_r²SCAN's_distance": {"ZBL": 10.7, "Kr–C": 6.8, "Molière": 15.9}, "of_the_methods_but_Hartree–Fock": {"spread_in_%_of_r²SCAN's_distance": 1.0, "against_ZBL": "all stop the atoms closer together"}}, {"energy_eV": 300, "distance_Å": {"r²SCAN": 0.615, "LDA": 0.613, "PBE0": 0.615, "ωB97M-V": 0.615, "Hartree–Fock": 0.618, "MP2": 0.615, "CCSD(T)": 0.616, "ZBL": 0.664, "Kr–C": 0.643, "Molière": 0.699}, "formulas'_errors_in_%_of_r²SCAN's_distance": {"ZBL": 8.0, "Kr–C": 4.6, "Molière": 13.7}, "of_the_methods_but_Hartree–Fock": {"spread_in_%_of_r²SCAN's_distance": 0.5, "against_ZBL": "all stop the atoms closer together"}}, {"energy_eV": 1000, "distance_Å": {"r²SCAN": 0.4168, "LDA": 0.4161, "PBE0": 0.4168, "ωB97M-V": 0.4169, "Hartree–Fock": 0.4175, "MP2": 0.4167, "CCSD(T)": 0.4169, "ZBL": 0.4452, "Kr–C": 0.4333, "Molière": 0.4574}, "formulas'_errors_in_%_of_r²SCAN's_distance": {"ZBL": 6.8, "Kr–C": 4.0, "Molière": 9.8}, "of_the_methods_but_Hartree–Fock": {"spread_in_%_of_r²SCAN's_distance": 0.2, "against_ZBL": "all stop the atoms closer together"}}, {"energy_eV": 3000, "distance_Å": {"r²SCAN": 0.2723, "LDA": 0.2721, "PBE0": 0.2723, "ωB97M-V": 0.2723, "Hartree–Fock": 0.2724, "MP2": 0.2723, "CCSD(T)": 0.2723, "ZBL": 0.2905, "Kr–C": 0.2823, "Molière": 0.2847}, "formulas'_errors_in_%_of_r²SCAN's_distance": {"ZBL": 6.7, "Kr–C": 3.7, "Molière": 4.6}, "of_the_methods_but_Hartree–Fock": {"spread_in_%_of_r²SCAN's_distance": 0.1, "against_ZBL": "all stop the atoms closer together"}}]}, "momentum_transfer_cross_section": {"about": "The classical scattering integral of 1 − cos θ over the impact area, at that energy in the centre-of-mass frame, by our own quadrature. A calculated curve counts only where it's positive, so the pair's attraction is left out. The nuclear stopping is the energy that the moving atom loses to one at rest, integrated over the impact area, and so is that area times half its loss in a head-on collision. It's for the elements' mean masses, and leaves out electronic stopping.", "values": [{"energy_eV": 100, "area_Å²": {"r²SCAN": 2.51, "LDA": 2.48, "PBE0": 2.52, "ωB97M-V": 2.52, "MP2": 2.52, "CCSD(T)": 2.53, "ZBL": 3.12, "Kr–C": 2.9, "Molière": 3.38}, "formulas'_errors_in_%_of_r²SCAN's_area": {"ZBL": 24.3, "Kr–C": 15.4, "Molière": 34.3}, "nuclear_stopping": {"B on Re": {"energy_in_the_laboratory_eV": 106, "eV_Å²": {"r²SCAN": 27.6, "ZBL": 34.3}}, "Re on B": {"energy_in_the_laboratory_eV": 1823, "eV_Å²": {"r²SCAN": 475.0, "ZBL": 591.0}}}}, {"energy_eV": 300, "area_Å²": {"r²SCAN": 1.48, "LDA": 1.46, "PBE0": 1.48, "ωB97M-V": 1.48, "MP2": 1.48, "CCSD(T)": 1.48, "ZBL": 1.73, "Kr–C": 1.62, "Molière": 1.92}, "formulas'_errors_in_%_of_r²SCAN's_area": {"ZBL": 17.3, "Kr–C": 9.8, "Molière": 30.4}, "nuclear_stopping": {"B on Re": {"energy_in_the_laboratory_eV": 317, "eV_Å²": {"r²SCAN": 48.6, "ZBL": 57.0}}, "Re on B": {"energy_in_the_laboratory_eV": 5468, "eV_Å²": {"r²SCAN": 837.0, "ZBL": 982.0}}}}, {"energy_eV": 1000, "area_Å²": {"r²SCAN": 0.715, "LDA": 0.712, "PBE0": 0.715, "ωB97M-V": 0.716, "MP2": 0.715, "CCSD(T)": 0.716, "ZBL": 0.819, "Kr–C": 0.773, "Molière": 0.892}, "formulas'_errors_in_%_of_r²SCAN's_area": {"ZBL": 14.5, "Kr–C": 8.1, "Molière": 24.7}, "nuclear_stopping": {"B on Re": {"energy_in_the_laboratory_eV": 1058, "eV_Å²": {"r²SCAN": 78.5, "ZBL": 89.8}}, "Re on B": {"energy_in_the_laboratory_eV": 18225, "eV_Å²": {"r²SCAN": 1350.0, "ZBL": 1550.0}}}}, {"energy_eV": 3000, "area_Å²": {"r²SCAN": 0.327, "LDA": 0.326, "PBE0": 0.327, "ωB97M-V": 0.327, "MP2": 0.327, "CCSD(T)": 0.327, "ZBL": 0.37, "Kr–C": 0.351, "Molière": 0.374}, "formulas'_errors_in_%_of_r²SCAN's_area": {"ZBL": 13.2, "Kr–C": 7.3, "Molière": 14.5}, "nuclear_stopping": {"B on Re": {"energy_in_the_laboratory_eV": 3174, "eV_Å²": {"r²SCAN": 108.0, "ZBL": 122.0}}, "Re on B": {"energy_in_the_laboratory_eV": 54676, "eV_Å²": {"r²SCAN": 1850.0, "ZBL": 2100.0}}}}]}, "electronic_states": {"about": "In r²SCAN. The screening is the energy as a share of the bare nuclei's repulsion. The spin is the excess of electrons with one spin over those with the other, or 2S. Where S² is well over S(S + 1), the determinant mixes several spin states, and its spin needn't be the true ground state's. Other methods' spins are given where their lowest configuration's differs. A dipole is positive if the second atom's end is. The next configuration's energy is over the lowest's, and is given only where one that was run lies within 1 eV. It has to differ in its numbers of σ, π, δ or φ electrons, or of doubly filled orbitals.", "values": [{"distance_Å": 0.2, "screening": 0.222, "electrons": "28 σ, 32 π, 16 δ, 4 φ", "spin": 0, "S²": 0.0, "highest_filled_level_eV": -6.43, "dipole_D": 1.08, "starts_tried": 4}, {"distance_Å": 0.25, "screening": 0.169, "electrons": "28 σ, 32 π, 16 δ, 4 φ", "spin": 0, "S²": 0.0, "highest_filled_level_eV": -6.66, "dipole_D": 1.28, "starts_tried": 5}, {"distance_Å": 0.3, "screening": 0.132, "electrons": "28 σ, 32 π, 16 δ, 4 φ", "spin": 0, "S²": 0.0, "highest_filled_level_eV": -6.67, "dipole_D": 1.46, "starts_tried": 5}, {"distance_Å": 0.35, "screening": 0.105, "electrons": "28 σ, 32 π, 16 δ, 4 φ", "spin": 0, "S²": 0.0, "highest_filled_level_eV": -5.7, "dipole_D": 1.49, "starts_tried": 5}, {"distance_Å": 0.4, "screening": 0.0832, "electrons": "28 σ, 32 π, 16 δ, 4 φ", "spin": 0, "S²": 0.0, "highest_filled_level_eV": -4.82, "dipole_D": 1.44, "starts_tried": 8}, {"distance_Å": 0.45, "screening": 0.0666, "electrons": "28 σ, 32 π, 16 δ, 4 φ", "spin": 0, "S²": 0.0, "highest_filled_level_eV": -4.21, "dipole_D": 1.48, "starts_tried": 13}, {"distance_Å": 0.5, "screening": 0.0539, "electrons": "28 σ, 32 π, 16 δ, 4 φ", "spin": 0, "S²": 0.0, "highest_filled_level_eV": -3.8, "dipole_D": 1.64, "starts_tried": 13}, {"distance_Å": 0.6, "screening": 0.0362, "electrons": "28 σ, 32 π, 16 δ, 4 φ", "spin": 0, "S²": 0.0, "highest_filled_level_eV": -3.34, "dipole_D": 2.14, "starts_tried": 13}, {"distance_Å": 0.7, "screening": 0.0245, "electrons": "28 σ, 32 π, 16 δ, 4 φ", "spin": 0, "S²": 0.0, "highest_filled_level_eV": -3.13, "dipole_D": 2.59, "spin_in_other_methods": {"Hartree–Fock": 2}, "next_configuration_eV": 0.51, "starts_tried": 16}, {"distance_Å": 0.8, "screening": 0.0165, "electrons": "28 σ, 32 π, 16 δ, 4 φ", "spin": 0, "S²": 0.0, "highest_filled_level_eV": -3.06, "dipole_D": 2.91, "spin_in_other_methods": {"Hartree–Fock": 2}, "next_configuration_eV": 0.06, "starts_tried": 17}, {"distance_Å": 0.9, "screening": 0.011, "electrons": "29 σ, 32 π, 15 δ, 4 φ", "spin": 2, "S²": 2.01, "highest_filled_level_eV": -3.98, "dipole_D": -1.18, "spin_in_other_methods": {"MP2": 0}, "next_configuration_eV": 0.56, "starts_tried": 18}, {"distance_Å": 1.0, "screening": 0.00723, "electrons": "29 σ, 32 π, 15 δ, 4 φ", "spin": 2, "S²": 2.02, "highest_filled_level_eV": -3.77, "dipole_D": 1.48, "spin_in_other_methods": {"Hartree–Fock": 4}, "next_configuration_eV": 0.12, "starts_tried": 18}, {"distance_Å": 1.1, "screening": 0.00453, "electrons": "30 σ, 32 π, 14 δ, 4 φ", "spin": 2, "S²": 2.35, "highest_filled_level_eV": -4.54, "dipole_D": 1.63, "spin_in_other_methods": {"Hartree–Fock": 4}, "next_configuration_eV": 0.58, "starts_tried": 19}, {"distance_Å": 1.2, "screening": 0.00259, "electrons": "30 σ, 32 π, 14 δ, 4 φ", "spin": 2, "S²": 2.28, "highest_filled_level_eV": -4.94, "dipole_D": 2.25, "starts_tried": 18}, {"distance_Å": 1.3, "screening": 0.00122, "electrons": "30 σ, 32 π, 14 δ, 4 φ", "spin": 2, "S²": 2.4, "highest_filled_level_eV": -5.16, "dipole_D": 2.61, "next_configuration_eV": 0.89, "starts_tried": 17}, {"distance_Å": 1.4, "screening": 0.000257, "electrons": "30 σ, 32 π, 14 δ, 4 φ", "spin": 2, "S²": 2.59, "highest_filled_level_eV": -5.27, "dipole_D": 2.81, "next_configuration_eV": 0.58, "starts_tried": 15}, {"distance_Å": 1.5, "screening": -0.000415, "electrons": "30 σ, 32 π, 14 δ, 4 φ", "spin": 2, "S²": 2.76, "highest_filled_level_eV": -5.35, "dipole_D": 2.9, "next_configuration_eV": 0.31, "starts_tried": 19}, {"distance_Å": 1.6, "screening": -0.000861, "electrons": "30 σ, 32 π, 14 δ, 4 φ", "spin": 2, "S²": 2.9, "highest_filled_level_eV": -5.43, "dipole_D": 2.91, "spin_in_other_methods": {"Hartree–Fock": 4}, "starts_tried": 20}]}, "convergence_with_the_basis": [{"distance_Å": 0.25, "r²SCAN_eV": {"double_zeta": 3665.5, "triple_zeta": 3650.9, "quadruple_zeta": 3647.8}, "triple_over_quadruple_in_%": 0.1}, {"distance_Å": 0.6, "r²SCAN_eV": {"double_zeta": 330.1, "triple_zeta": 325.7, "quadruple_zeta": 325.1}, "triple_over_quadruple_in_%": 0.2}, {"distance_Å": 1.1, "r²SCAN_eV": {"double_zeta": 22.94, "triple_zeta": 22.26, "quadruple_zeta": 22.11}, "triple_over_quadruple_in_%": 0.7}, {"distance_Å": 1.3, "r²SCAN_eV": {"double_zeta": 5.428, "triple_zeta": 5.085, "quadruple_zeta": 5.016}, "triple_over_quadruple_in_%": 1.4}], "against_VASP": {"about": "How close VASP's PAW files can come. These are other runs than those above: r²SCAN without spin and with Fermi smearing of 0.3 eV, for the pair and its atoms, so that both codes treat spin and occupations alike. The values are free energies. VASP had its PBE-made files, a cubic box of 11 Å and the stated cutoff. Its error is against PySCF with all electrons, and includes those of its frozen cores, its overlapping spheres, its cutoff and its box, and that of PySCF's basis. The box's reached 3.5% in tests with Cs, at 3 eV. VASP's error is given as a percentage only where the all-electron repulsion is over 3 eV. A null is a run that didn't converge or finish, as VASP's may not where its spheres overlap far.", "values": [{"distance_Å": 0.7, "all_electrons_eV": 185.7, "VASP_eV": {"B and Re at 400 eV": 105.7, "B and Re_pv at 400 eV": 171.2, "B_h_GW and Re_sv_GW at 900 eV": 154.9}, "error_in_%": {"B and Re at 400 eV": -43.1, "B and Re_pv at 400 eV": -7.8, "B_h_GW and Re_sv_GW at 900 eV": -16.6}}, {"distance_Å": 0.8, "all_electrons_eV": 107.8, "VASP_eV": {"B and Re at 400 eV": 70.87, "B and Re_pv at 400 eV": 108.6, "B_h_GW and Re_sv_GW at 900 eV": 99.07}, "error_in_%": {"B and Re at 400 eV": -34.2, "B and Re_pv at 400 eV": 0.8, "B_h_GW and Re_sv_GW at 900 eV": -8.1}}, {"distance_Å": 0.9, "all_electrons_eV": 63.01, "VASP_eV": {"B and Re at 400 eV": 46.78, "B and Re_pv at 400 eV": 67.26, "B_h_GW and Re_sv_GW at 900 eV": 60.17}, "error_in_%": {"B and Re at 400 eV": -25.8, "B and Re_pv at 400 eV": 6.8, "B_h_GW and Re_sv_GW at 900 eV": -4.5}}, {"distance_Å": 1.0, "all_electrons_eV": 36.58, "VASP_eV": {"B and Re at 400 eV": 29.45, "B and Re_pv at 400 eV": 40.07, "B_h_GW and Re_sv_GW at 900 eV": 35.3}, "error_in_%": {"B and Re at 400 eV": -19.5, "B and Re_pv at 400 eV": 9.5, "B_h_GW and Re_sv_GW at 900 eV": -3.5}}, {"distance_Å": 1.1, "all_electrons_eV": 19.83, "VASP_eV": {"B and Re at 400 eV": 16.98, "B and Re_pv at 400 eV": 22.26, "B_h_GW and Re_sv_GW at 900 eV": 19.36}, "error_in_%": {"B and Re at 400 eV": -14.4, "B and Re_pv at 400 eV": 12.3, "B_h_GW and Re_sv_GW at 900 eV": -2.4}}, {"distance_Å": 1.2, "all_electrons_eV": 9.268, "VASP_eV": {"B and Re at 400 eV": 8.425, "B and Re_pv at 400 eV": 10.83, "B_h_GW and Re_sv_GW at 900 eV": 9.14}, "error_in_%": {"B and Re at 400 eV": -9.1, "B and Re_pv at 400 eV": 16.8, "B_h_GW and Re_sv_GW at 900 eV": -1.4}}, {"distance_Å": 1.3, "all_electrons_eV": 2.747, "VASP_eV": {"B and Re at 400 eV": 2.698, "B and Re_pv at 400 eV": 3.659, "B_h_GW and Re_sv_GW at 900 eV": 2.711}}, {"distance_Å": 1.4, "all_electrons_eV": -1.219, "VASP_eV": {"B and Re at 400 eV": -1.057, "B and Re_pv at 400 eV": -0.721, "B_h_GW and Re_sv_GW at 900 eV": -1.235}}, {"distance_Å": 1.5, "all_electrons_eV": -3.532, "VASP_eV": {"B and Re at 400 eV": -3.378, "B and Re_pv at 400 eV": -3.276, "B_h_GW and Re_sv_GW at 900 eV": -3.538}}, {"distance_Å": 1.6, "all_electrons_eV": -4.762, "VASP_eV": {"B and Re at 400 eV": -4.656, "B and Re_pv at 400 eV": -4.636, "B_h_GW and Re_sv_GW at 900 eV": -4.758}}, {"distance_Å": 1.8, "all_electrons_eV": -5.389, "VASP_eV": {"B and Re at 400 eV": -5.337, "B and Re_pv at 400 eV": -5.349, "B_h_GW and Re_sv_GW at 900 eV": -5.372}}, {"distance_Å": 2.0, "all_electrons_eV": -4.937, "VASP_eV": {"B and Re at 400 eV": -4.905, "B and Re_pv at 400 eV": -4.915, "B_h_GW and Re_sv_GW at 900 eV": -4.92}}]}, "run_times": ["a free atom's levels in PySCF, in r²SCAN and then Hartree–Fock, to choose its frozen core, 2 runs (1 atoms): 2 to 19 s each on 16 vCPUs (AMD EPYC).", "all-electron runs of a free atom in PySCF: a search of its configurations in r²SCAN, and then LDA, PBE0, ωB97M-V, Hartree–Fock, MP2 and CCSD(T), 2 runs (1 atoms): 5 to 132 s each on 16 vCPUs (AMD EPYC).", "all-electron runs of the pair at each distance in PySCF: a search of its configurations in r²SCAN, and then LDA, PBE0, ωB97M-V, Hartree–Fock, MP2 and CCSD(T) (2 atoms): 1,971 s on 32 vCPUs (AMD EPYC).", "a search of the pair's configurations, in all-electron Hartree–Fock in PySCF (2 atoms): 1,481 s on 16 vCPUs (Intel Xeon).", "all-electron runs of a free atom in PySCF, from each high-spin filling of its s and d orbitals: r²SCAN, LDA, PBE0, ωB97M-V, Hartree–Fock, MP2 and CCSD(T) (1 atoms): 314 s on 16 vCPUs (Intel Xeon).", "all-electron r²SCAN single points without spin in PySCF, of the pair and its atoms (2 atoms): 132 s on 16 vCPUs (AMD EPYC)."]}